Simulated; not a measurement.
{"formula": "Fe3Sn2Ge", "space_group": "P6/mmm", "property": "magnetic ground state among collinear orders", "method": {"name": "r²SCAN", "program": "dft", "known_error": "On metals of V to Ni other than oxides and halides in our tests, it told rightly whether a magnet has a net moment or is an antiferromagnet in 82 of 96, made strong magnets' net moments 14% too large on average, and gave moments to 13 of 22 that have no magnetic order. Its competing phases and elements may have used any of our builds. Put on one zero, their energies agreed within 0.13 meV per atom in nine of ten, but about one magnetic run in fifty ended in another state."}, "notes": ["The moments are spins alone, and a site's is that within a sphere whose radius is about 0.4 of its atom's shortest bond.", "The values with spin–orbit coupling rest on a further run, with no atom moved and the spins started along c. All the others leave it out.", "The polarisation is averaged over about 0.1 eV.", "Moments that are too large can reverse the polarisation's sign, as they do in iron.", "r²SCAN puts the magnetic metals Cr, Fe and Co too low in energy beside many of their compounds, so one that has been made can seem unstable, most of all where that element is among its competing phases. r²SCAN puts grey tin, the reference for Sn, about 0.1 eV per atom too far below white tin, the metal (against the real difference in Mehl et al., arXiv:2010.07168). So a metal's formation energy can be about 0.1 eV too high for each Sn atom, as our fit to measured intermetallics also finds, with a wide scatter. That changes its energy above the hull only where elemental Sn is a competing phase.", "In our tests r²SCAN made most magnetic metals' net moments too large, a few by over half. A weak moment can be several times too large, and even a large one may not be real."], "caution": "Some of these results are doubtful; see the notes after them.", "values": {"magnetic_order": "ferromagnetic", "kind_of_order_is_decided_in_this_method": true, "net_moment_μB_per_formula_unit": 7.15, "magnetisation_T": 0.8, "site_moments_μB": {"Fe": 2.57, "Sn": -0.05, "Ge": -0.12}, "spin_polarisation_at_fermi_level_percent": 15, "with_spin_orbit": {"sizes_of_spin_moments_μB": {"Fe": 2.56}, "net_spin_moment_μB_per_formula_unit": 7.04}, "without_it_on_the_same_k_points": {"sizes_of_spin_moments_μB": {"Fe": 2.56}, "net_spin_moment_μB_per_formula_unit": 7.04}, "list_of_orders": [{"order": "parallel spins", "energy_meV_per_magnetic_atom": 0}, {"order": "spins opposed in none of the Fe–Fe pairs at 2.56 Å and half at 4.57 Å", "energy_meV_per_magnetic_atom": 15.4}, {"order": "spins opposed in none of the Fe–Fe pairs at 2.56 Å and all at 4.57 Å", "energy_meV_per_magnetic_atom": 21}, {"order": "spins opposed in 1/3 of the Fe–Fe pairs at 2.56 Å and all at 4.57 Å", "energy_meV_per_magnetic_atom": 114}]}, "structure": {"cell": {"a": 5.122, "c": 4.573}, "sites": [["Fe", "3f", 0.5, 0, 0], ["Sn", "2d", "1/3", "2/3", 0.5], ["Ge", "1a", 0, 0, 0]], "relaxed_in": "r²SCAN", "starting_structure": "a calculated one from the Open Quantum Materials Database"}, "ground_state": {"method": "r²SCAN", "program": "dft", "energy_above_hull_meV_per_atom": 117}, "notes_on_the_results": {"notes": ["By their coarse meshes of k-points, the list's energies can be several meV off.", "This is the lowest state found from ten collinear starts. The list's distances and energies, per Fe, are from rougher runs with fewer k-points, on the structure relaxed from parallel spins. With the two compared states relaxed and with the full k-points, the best other state of short period (spins opposed in none of the pairs at 2.56 Å and all at 4.57 Å) lies 23 meV per Fe higher. An order that turns over less often, as with two layers up and two down, or unevenly, as with one spin in four, lies closer to parallel spins, at +11.4 meV per Fe with the full k-points, but isn't counted as the best other state. The list leaves out further states, from +149 up."]}}